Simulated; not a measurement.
{"formula": "ZnCoCr4O8", "space_group": "F-43m", "property": "magnetic ground state among collinear orders", "method": {"name": "r²SCAN+U (U = 2.3 eV on Co and 1 eV on Cr)", "program": "dft", "known_error": "On oxides and halides with a U in our tests, it told rightly whether a magnet has a net moment or is an antiferromagnet in 158 of 184, missed measured ordered moments by 0.3 μB on average, and gave an order to 10 of 11 that really have none. Its competing phases and elements may have used one too. Put on one zero, their energies agreed within 0.13 meV per atom in nine of ten, but about one magnetic run in fifty ended in another state."}, "notes": ["The moments are spins alone, and a site's is that within a sphere whose radius is about 0.4 of its atom's shortest bond.", "A label such as O1 counts that element's sites, in the structure's order.", "In our tests on oxides, the gap in r²SCAN with a U missed measured ones by 0.5 eV on average, and was about as often too wide as too narrow."], "caution": "Some of these results are doubtful; see the notes after them.", "values": {"magnetic_order": "antiferromagnetic", "kind_of_order_is_decided_in_this_method": false, "net_moment_μB_per_formula_unit": 0.0, "site_moments_μB": {"Co": [2.49, -2.49], "Cr": [2.43, -2.43], "O1": [0.03, -0.03]}, "list_of_orders": [{"order": "the ground state's order (spins opposed in 7/12 of the Cr–Cr pairs at 2.96 Å, 2/3 of the Co–Cr pairs at 3.47 Å and half of the Cr–Cr pairs at 5.12 Å)", "energy_meV_per_magnetic_atom": -34}, {"order": "spins opposed in half of the Cr–Cr pairs at 2.96 Å, 3/4 of the Co–Cr pairs at 3.47 Å and half of the Cr–Cr pairs at 5.12 Å", "energy_meV_per_magnetic_atom": -34}, {"order": "spins opposed in 2/3 of the Cr–Cr pairs at 2.96 Å, half of the Co–Cr pairs at 3.47 Å and 1/3 of the Cr–Cr pairs at 5.12 Å", "energy_meV_per_magnetic_atom": -31}, {"order": "Co opposed to Cr (spins opposed in none of the Cr–Cr pairs at 2.96 Å, all of the Co–Cr pairs at 3.47 Å and none of the Cr–Cr pairs at 5.12 Å)", "energy_meV_per_magnetic_atom": -31}, {"order": "parallel spins", "energy_meV_per_magnetic_atom": 0}]}, "structure": {"cell": {"a": 8.339}, "sites": [["Zn", "4a", 0, 0, 0], ["Co", "4c", 0.25, 0.25, 0.25], ["Cr", "16e", 0.625, 0.625, 0.625], ["O", "16e", 0.3867, 0.3867, 0.3867], ["O", "16e", 0.8639, 0.8639, 0.8639]], "relaxed_in": "r²SCAN+U (U = 2.3 eV on Co and 1 eV on Cr)", "starting_structure": "a calculated one from the Materials Project"}, "ground_state": {"method": "r²SCAN+U", "program": "dft", "energy_above_hull_meV_per_atom": 1}, "notes_on_the_results": {"notes": ["By their coarse meshes of k-points, the list's energies can be several meV off.", "The magnetic order is undecided, since the lowest states are too close to rank with confidence. One of them has a net moment of 3.0 μB per formula unit, and the values are for another. Spins are opposed in 7/12 of the Cr–Cr pairs at 2.95 Å and in 2/3 of the Co–Cr pairs at 3.46 Å.", "This is the lowest state found from 12 collinear starts. The list's distances and energies, per Co or Cr atom, are from rougher runs with fewer k-points, on the structure relaxed from parallel spins. With the two compared states relaxed and with the full k-points, this state lies 37 meV per Co or Cr atom below parallel spins. The gap depends on the order: in r²SCAN+U and on the same k-points, another state, with a net moment of 3.0 μB per formula unit, has a gap that is 0.35 eV narrower. The list leaves out further states, from −30 up.", "In its magnetic order, a distortion strains the crystal by up to 0.5% and shifts atoms by up to 0.02 Å, which is averaged out in the structure that is given.", "The electrons with a U may settle in several states, and this is the lowest that a search found in this cell."]}}